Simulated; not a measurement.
{"formula": "Zn2(O2)F4", "space_group": "C2/m", "property": "relaxed structure and formation energy", "method": {"name": "r²SCAN+rVV10", "program": "dft", "known_error": "On layered crystals in our tests, it missed measured formation enthalpies by 0.08 eV per atom and volumes by 1.9% on average; but in 131 F-rich crystals, r²SCAN+rVV10, mostly without a U, made every volume smaller than the measured one, by 6% on average. Its competing phases and elements may have used any of our builds. Put on one zero, their energies agreed within 0.13 meV per atom in nine of ten, but about one magnetic run in fifty ended in another state."}, "notes": ["DFT took every step of the relaxation. No distortion of lower symmetry was looked for, except any that an order of spins or orbitals brings, so the crystal may be unstable against one.", "The hull is built from a list of measured and predicted phases of these elements, in the same method. Most of those were relaxed by a learned potential and then loosely by DFT, which in a few left the potential's cell as it was.", "A label such as F1 counts that element's sites, in the structure's order.", "The formation energy is relative to hcp Zn, O₂ molecules and F₂ molecules.", "Its gap is called direct or indirect in the zone of the magnetic cell, which is twice as large as the crystal's primitive cell and folds its bands.", "Where the moments lie on non-metals, the gap in r²SCAN+rVV10 can be far narrower than a hybrid functional's.", "r²SCAN+rVV10 can choose the wrong magnetic order, or give one to a crystal that really has none."], "caution": "Some of these results are doubtful; see the notes after them.", "values": {"formation_energy_eV_per_atom": -1.91, "energy_above_hull_meV_per_atom": 71, "cohesive_energy_eV_per_atom": 3.49, "band_gap_eV": 2.82, "gap_is_direct": false, "least_direct_gap_eV": 2.97, "density_g_per_cm3": 3.93, "volume_Å3_per_atom": 12.61, "magnetic_order": "antiferromagnetic", "kind_of_order_is_decided_in_this_method": true, "net_moment_μB_per_formula_unit": 0.0, "dimensions_of_bonding": 2, "is_polar": false, "nearest_neighbours_Å": {"O–O": 1.2, "Zn–F": 2.04}, "neighbours": {"Zn": "6 F at 2.04 Å [ZnF₆ octahedron, angles 80 to 100°]", "O": "1 O at 1.20 Å", "F1": "3 Zn at 2.04 Å", "F2": "3 Zn at 2.04 Å"}, "shortest_distances_of_other_pairs_Å": {"Zn–Zn": 3.12}, "lowest_mixture_of_other_formulas": [{"formula": "ZnF2", "space_group": "P4_2/mnm", "share_of_atoms": 0.75, "formation_energy_eV_per_atom": -2.619, "structure_is_from": "the Materials Project"}, {"formula": "O2", "space_group": "C2/m", "share_of_atoms": 0.25, "formation_energy_eV_per_atom": -0.068, "structure_is_from": "the Materials Project"}], "energy_above_that_mixture_meV_per_atom": 71}, "structure": {"cell": {"a": 5.416, "b": 3.12, "c": 12.095, "beta": 99.32}, "sites": [["Zn", "4i", 0.1059, 0, 0.3313], ["O", "4i", 0.0048, 0, 0.9509], ["F", "4i", 0.1986, 0, 0.5891], ["F", "4i", 0.41, 0, 0.2509]], "relaxed_in": "r²SCAN+rVV10", "before_relaxation": {"source": "a calculated one from the Alexandria database", "space_group": "C2/m", "cell": {"a": 5.552, "b": 3.2, "c": 13.226, "beta": 101.52}, "sites": [["Zn", "4i", 0.0825, 0, 0.3287], ["O", "4i", 0.0201, 0, 0.9559], ["F", "4i", 0.2154, 0, 0.5969], ["F", "4i", 0.3805, 0, 0.254]]}}, "notes_on_the_results": {"notes": ["Through its 6 F, Zn shares edges with 6 Zn. That count leaves out O.", "The strongest bonds, judged by their lengths, form layers and separate O₂ groups, and the shortest contact between those is F–F at 2.79 Å. That joins two of one kind of part, and not parts of different kinds.", "Another structure of this formula, one from Alexandria in space group C2/m too but with its atoms arranged differently, lies 21 meV per atom above the crystal.", "In its magnetic order, a distortion strains the crystal by up to 0.2% and shifts atoms by up to 0.08 Å, which is averaged out in the structure that is given."]}, "run_times": {"relaxation_and_ground_state": ["The learned potential PET-MAD, first guess at the structure, which DFT may not use (8 atoms): 12 s on 4 vCPUs (AMD EPYC).", "r²SCAN+rVV10 single point, 24 runs: from 6 s (8 atoms, 80 k-points, spin-polarised, light settings) to 20 s (8 atoms, 80 k-points, spin-polarised) on 4 vCPUs (Intel Xeon), summing to 4.6 min.", "r²SCAN+rVV10 single point, 11 runs (spin-polarised, light settings): from 3 s (16 atoms, 100 k-points) to 12 s (32 atoms, 40 k-points) on 16 vCPUs, summing to 74 s.", "r²SCAN+rVV10 relaxation, 12 runs (spin-polarised): from 6 s (8 atoms, 64 k-points, 2 steps) to 80 s (16 atoms, 216 k-points, 8 steps) on 16 vCPUs, summing to 3.9 min.", "r²SCAN+rVV10 single point with band energies, 3 runs (16 atoms, 216 k-points, spin-polarised): from 10 s (bands at 30 k-points) to 30 s (bands at 182 k-points) on 16 vCPUs, summing to 51 s.", "Together these used 1.9 vCPU-hours."]}}